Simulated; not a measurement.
{"formula": "Ti6IrN4", "space_group": "Cmcm", "property": "plasma frequency and Fermi velocity", "method": {"name": "r²SCAN", "program": "The DFT code and BoltzTraP2 26.3.1", "known_error": "In our tests on 28 metals, its plasma frequencies missed the measured ones by 13% in the median and were mostly too high, most of all in the magnets Fe and FeSn, at 1.7 and 2.6 times the measured."}, "notes": ["BoltzTraP2 interpolated the bands from 1104 irreducible k-points. The sums over the Fermi surface are at 300 K, without spin–orbit coupling. The plasma frequency is Drude's, unscreened. All electrons are taken to have one mean free path λ, which isn't calculated. Correlations that make electrons heavier are left out."], "values": {"plasma_frequency_eV": 3.22, "rms_fermi_velocity_1e5_m_per_s": 2.97, "resistivity_times_mean_free_path_1e-16_ohm_m2": 15.4, "lowest_plasma_frequency_eV": 2.71, "highest_plasma_frequency_eV": 3.7, "resistivity_times_mean_free_path_along_best_axis_1e-16_ohm_m2": 12.6, "resistivity_times_mean_free_path_along_worst_axis_1e-16_ohm_m2": 20.2}, "structure": {"cell": {"a": 3.01, "b": 10.301, "c": 16.036}, "sites": [["Ti", "4a", 0, 0, 0], ["Ti", "4c", 0, 0.1411, 0.25], ["Ti", "8f", 0, 0.2778, 0.5787], ["Ti", "8f", 0, 0.4613, 0.1481], ["Ir", "4c", 0, 0.834, 0.25], ["N", "8f", 0, 0.093, 0.1195], ["N", "8f", 0, 0.3623, 0.039]], "relaxed_in": "r²SCAN", "starting_structure": "a calculated one from the Alexandria database"}, "ground_state": {"method": "r²SCAN", "program": "dft", "energy_above_hull_meV_per_atom": 29, "magnetic_order": "none"}, "notes_on_the_results": {"notes": ["The plasma frequency is 3.70 eV along a, 3.19 along b and 2.71 along c, with a root mean square of 3.22. On their own k-mesh, these sums have 0.51 states per eV and atom at the Fermi level.", "The resistivity times λ is 12.6 × 10⁻¹⁶ Ω m² along a, 15.3 along b and 20.2 along c, with a harmonic mean of 15.4."]}, "run_times": {"this_property": ["r²SCAN single point with band energies, 8 runs (22 atoms, 216 k-points): from 26 s (bands at 172 k-points) to 53 s (bands at 320 k-points) on 16 vCPUs, summing to 5.1 min.", "BoltzTraP2, band interpolation and Boltzmann transport, 4 runs (22 atoms): from 3 s (10 bands, 172 irreducible k-points) to 8 s (12 bands, 1,104 irreducible k-points) on 4 vCPUs (Intel Xeon), summing to 19 s.", "Together these used 83 vCPU-minutes."]}}